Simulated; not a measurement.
{"formula": "Hf2Ti3In", "space_group": "Pmc2_1", "property": "relaxed structure and formation energy", "method": {"name": "r²SCAN", "program": "dft", "known_error": "On alloys and other crystals with few anions or none in our tests, it missed measured formation enthalpies by 0.05 eV per atom and volumes by 1.5% on average. Its competing phases and elements may have used any of our builds. Put on one zero, their energies agreed within 0.13 meV per atom in nine of ten, but about one magnetic run in fifty ended in another state."}, "notes": ["A learned potential took the relaxation's first steps, and DFT finished it. No distortion of lower symmetry was looked for, except any that an order of spins or orbitals brings, so the crystal may be unstable against one.", "The values with spin–orbit coupling rest on a further run, with no atom moved and the spins started along c. All the others leave it out.", "The hull is built from a list of measured and predicted phases of these elements, in the same method. Most of those were relaxed by a learned potential and then loosely by DFT, which in a few left the potential's cell as it was.", "In our tests the cohesive energies of 22 transition metals missed by 0.4 eV per atom on average, and a compound carries its elements' errors in proportion.", "The states at the Fermi level are averaged over about 0.1 eV.", "A label such as Hf1 counts that element's sites, in the structure's order.", "The formation energy is relative to hcp Hf, ω-Ti (lower in r²SCAN than its usual form) and tetragonal In.", "Our list of phases has no other structure of this formula, so none was compared."], "caution": "Some of these results are doubtful; see the notes after them.", "values": {"formation_energy_eV_per_atom": -0.049, "energy_above_hull_meV_per_atom": 84, "cohesive_energy_eV_per_atom": 4.91, "band_gap_eV": 0.0, "states_at_fermi_level_per_eV_per_atom": 0.86, "unenhanced_sommerfeld_coefficient_mJ_per_K2_per_mol_of_atoms": 2.02, "density_g_per_cm3": 8.6, "volume_Å3_per_atom": 19.8, "magnetic_order": "antiferromagnetic", "kind_of_order_is_decided_in_this_method": true, "net_moment_μB_per_formula_unit": 0.0, "formation_energy_with_spin_orbit_eV_per_atom": -0.053, "band_gap_with_spin_orbit_eV": 0.0, "states_at_fermi_level_with_spin_orbit_per_eV_per_atom": 0.86, "dimensions_of_bonding": 3, "is_polar": true, "nearest_neighbours_Å": {"Ti–Ti": 2.88, "Hf–Ti": 2.94, "Ti–In": 2.94, "Hf–In": 3.02}, "neighbours": {"Hf1": "8 Ti at 2.94 to 3.24 Å and 4 Hf (2 at 3.03 and 2 at 3.05 Å) [anticuboctahedron]", "Hf2": "3 In (1 at 3.02, 1 at 3.03 and 1 at 3.11 Å), 2 Hf at 3.05 Å and 7 Ti at 3.06 to 3.15 Å [anticuboctahedron]", "Ti1": "5 Ti (4 at 2.88 to 2.95 and 1 at 3.45 Å), 5 Hf at 2.94 to 3.22 Å and 2 In at 2.95 Å [anticuboctahedron]", "Ti2": "5 Ti (4 at 2.88 to 2.94 and 1 at 3.45 Å), 4 In (2 at 2.95 and 2 at 2.99 Å) and 3 Hf (2 at 3.15 and 1 at 3.24 Å) [anticuboctahedron]", "Ti3": "1 In at 2.94 Å, 4 Ti (2 at 2.95 and 2 at 3.12 Å) and 7 Hf at 3.00 to 3.09 Å [anticuboctahedron]", "In": "7 Ti (1 at 2.94, 4 at 2.95 and 2 at 2.99 Å), 3 Hf (1 at 3.02, 1 at 3.03 and 1 at 3.11 Å) and 2 In at 3.12 Å [anticuboctahedron]"}, "lowest_mixture_of_other_formulas": [{"formula": "Ti3In", "space_group": "I4/mmm", "share_of_atoms": 0.37, "formation_energy_eV_per_atom": -0.197, "structure_is_from": "the Materials Project"}, {"formula": "HfTi2", "space_group": "P6/mmm", "share_of_atoms": 0.333, "formation_energy_eV_per_atom": -0.017, "structure_is_from": "OQMD"}, {"formula": "Hf3In", "space_group": "I4/mmm", "share_of_atoms": 0.296, "formation_energy_eV_per_atom": -0.185, "structure_is_by_analogy": true}], "energy_above_that_mixture_meV_per_atom": 84}, "structure": {"cell": {"a": 4.881, "b": 9.023, "c": 5.394}, "sites": [["Hf", "2a", 0, 0.0767, 0], ["Hf", "2b", 0.5, 0.2516, 0.1712], ["Ti", "2a", 0, 0.2486, 0.524], ["Ti", "2a", 0, 0.4347, 0.9651], ["Ti", "2b", 0.5, 0.0874, 0.6737], ["In", "2b", 0.5, 0.413, 0.6612]], "relaxed_in": "r²SCAN", "before_relaxation": {"source": "a calculated one from the Alexandria database", "space_group": "Pmc2_1", "cell": {"a": 4.898, "b": 9.037, "c": 5.367}, "sites": [["Hf", "2a", 0, 0.0766, 0], ["Hf", "2b", 0.5, 0.2493, 0.1706], ["Ti", "2a", 0, 0.2483, 0.5298], ["Ti", "2a", 0, 0.4366, 0.9607], ["Ti", "2b", 0.5, 0.0874, 0.6747], ["In", "2b", 0.5, 0.4138, 0.66]]}}, "notes_on_the_results": {"notes": ["DFT often gives a metal weak moments that the real one lacks, so this one's may not be real."]}, "run_times": {"relaxation_and_ground_state": ["The learned potential PET-MAD, first guess at the structure, which DFT may not use (12 atoms): 12 s on 4 vCPUs (AMD EPYC).", "r²SCAN single point, 2 runs (12 atoms): 39 s (180 k-points, light settings) and 72 s (48 k-points, spin-polarised) on 4 vCPUs (Intel Xeon).", "r²SCAN single point, 18 runs (spin-polarised): from 32 s to 2.6 min (both of those: 12 atoms, 180 k-points, light settings) on 16 vCPUs (Intel Xeon), summing to 24 min.", "r²SCAN relaxation, 2 runs (spin-polarised, 6 steps): 67 s (12 atoms, 150 k-points) and 2.0 min (24 atoms, 100 k-points) on 16 vCPUs (Intel Xeon).", "r²SCAN single point, 3 runs (24 atoms, spin-polarised, light settings): from 3.9 min (90 k-points) to 7.0 min (112 k-points) on 16 vCPUs (Intel Xeon), summing to 15 min.", "r²SCAN single point with band energies (24 atoms, 196 k-points, bands at 126 k-points, spin-polarised): 4.5 min on 16 vCPUs (Intel Xeon).", "r²SCAN single point with density of states (24 atoms, 36 k-points, 288-point k-mesh for the density of states, spin-polarised): 2.4 min on 16 vCPUs (Intel Xeon).", "r²SCAN+SOC single point with density of states (24 atoms, 36 k-points, 288-point k-mesh for the density of states): 4.6 min on 16 vCPUs (Intel Xeon).", "Together these used 14 vCPU-hours."]}}